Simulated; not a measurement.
{"material": "amorphous SiO₂/largely crystalline HfO₂ with an oxide layer of 50% Ba and 50% La", "family": "dipole layers between amorphous silica and largely crystalline hafnia", "design": {"dopant": "Ba", "codopant": "La", "share": 50}, "added_cations_1e14_per_cm2": {"Ba": 3.63, "La": 3.63}, "method": "Learned potentials made this structure. NEP89 quenched the two films, and PET-MAD relaxed them, and then, with every mass set to 25 u, melted the middle of the stack at 5000 K, held it at 3200 K for 4.5 ps, cooled it to 1400 K in 9 ps and then to 100 K, and relaxed it. r²SCAN at 500 eV (PAW, Γ point, dipole correction) then relaxed it for up to 12 steps, towards 0.12 eV/Å. Atoms tagged 0 stayed where the potentials put them, and those tagged 2 moved as one body. The undoped stacks' and crystalline oxides' values were calculated beforehand in the DFT code, with the same PAW files. A threshold shift is the vacuum step of a blank, which is the same stack with a layer of HfO₂, less this stack's.", "check_against_measurements": "This method missed its check: for six elements, differences between mean shifts were 0.32 V off, where 0.25 was allowed and predicting no change gives 0.44. That supports a large change's direction, and not its size. The other quantities are unchecked. No measured shift was compared for Ba.", "limits": "There is no silicon channel, gate metal or fixed charge, and the layer was put at the interface by hand. The potentials have no explicit long-range electrostatics. PET-MAD's energies favour large dipoles more than r²SCAN's do, so it probably exaggerates differences between layers. The slab's free faces can set its gap. The melt's height is fixed by an assumed volume for each oxide, which the added thickness mostly repeats.", "note": "This is one small glass. Its step scatters from glass to glass by 0.6 to 1.2 V, depending on the layer, so only the mean of many is a prediction. A state's shares are as the DFT code divides it among the atoms, and another division would give other shares.", "zero_of_the_shifts": "The blank only adds HfO₂ to HfO₂, which should shift nothing, yet its vacuum step lies 0.26 ± 0.05 V from that of the stack with no layer, for an unknown cause. So the zero of these shifts is unsure by about that much, and those from the blank were mostly more negative than the measured ones.", "threshold_shift_of_all_cells_V": {"mean": -1.017, "standard_error": 0.071, "cells": 128, "mean_from_the_stack_with_no_layer": -0.752}, "r2SCAN": {"vacuum_step_hafnia_less_silica_eV": -0.59, "slab_gap_eV": 4.134, "highest_filled_state_shares": {"Si": 0.02, "O": 0.94, "Hf": 0.01, "Ba": 0.02, "La": 0.01}, "lowest_empty_state_shares": {"Si": 0.0, "O": 0.42, "Hf": 0.58, "Ba": 0.0, "La": 0.0}, "threshold_shift_V": -0.936, "largest_force_left_eV_per_angstrom": 0.102, "dopants": {"Ba": {"effective_coordination_number": 5.75, "oxygen_bond_angstrom": 2.784, "share_of_its_oxygens_on_Si": 0.85, "share_of_its_oxygens_on_Hf": 0.25}, "La": {"effective_coordination_number": 5.41, "oxygen_bond_angstrom": 2.407, "share_of_its_oxygens_on_Si": 0.68, "share_of_its_oxygens_on_Hf": 0.32}}, "Si_O_Si_bridges": 39, "oxygens_on_one_Si": 18, "O_O_bonds": 0}, "structure_from_the_learned_potentials": {"cell_angstrom": [10.5, 10.5, 30.0], "elements": "Si Si O O Si O Si O Si Si O O O O O O Si O O Si O O Si O O O O O Si O O O O Si O O Si Si O O Si O Si Si O O Si Si O O O O O O Si O O O O O O O Si O O Si O Si Si O O Si O O O Hf Hf O Hf Hf O Hf Hf O O O O O O Hf O O O O O O O O O Hf Hf O O O Hf Hf O O O Hf O O O O Hf O Hf O O Hf Hf O Hf Hf Hf Hf O O O O O Hf O Hf O O O O O Hf O O O Hf O O Ba O O O O Ba O La O La O Ba La O Ba La", "tags": "101011110001111000100001101100000001100111100011101010011100011000010001112212221112122122111221222121121112122221211122121121211122221121211122111111111111111111", "positions_angstrom": [[0.008, 5.36, 13.157], [3.743, 7.962, 6.46], [6.238, 7.621, 18.914], [6.683, 7.696, 8.355], [8.463, 7.309, 13.338], [1.212, 7.741, 9.839], [10.024, 0.169, 11.927], [2.641, 5.583, 9.486], [7.82, 4.75, 7.513], [2.595, 2.684, 7.79], [5.491, 1.182, 6.627], [1.813, 1.01, 14.876], [6.234, 6.872, 10.754], [5.216, 1.959, 16.352], [8.712, 0.828, 12.525], [7.615, 5.301, 9.032], [2.109, 6.927, 8.77], [10.08, 1.79, 8.626], [7.698, 8.381, 12.338], [6.416, 6.373, 9.24], [4.412, 10.348, 8.589], [3.906, 3.559, 8.109], [4.159, 0.345, 7.052], [9.782, 9.479, 10.787], [6.172, 9.566, 10.468], [9.396, 4.462, 7.35], [2.956, 2.409, 12.703], [4.62, 1.038, 11.106], [6.806, 7.455, 6.744], [1.114, 6.364, 7.638], [6.284, 1.548, 9.123], [2.072, 2.208, 9.226], [2.573, 7.153, 5.608], [4.028, 4.717, 9.23], [5.128, 5.672, 8.577], [1.647, 5.488, 13.096], [0.081, 8.875, 9.53], [6.64, 1.864, 7.558], [7.368, 5.939, 6.488], [9.698, 6.621, 12.503], [1.875, 10.195, 13.936], [10.17, 4.034, 12.276], [6.364, 7.64, 17.243], [9.496, 8.738, 6.816], [3.752, 9.564, 6.16], [1.523, 3.654, 7.116], [5.433, 2.749, 14.911], [0.798, 1.182, 9.503], [4.272, 4.131, 10.68], [0.493, 5.216, 5.42], [5.16, 8.366, 12.719], [6.892, 3.44, 7.281], [10.081, 5.227, 14.725], [9.544, 8.254, 8.377], [1.056, 6.641, 6.046], [9.078, 8.229, 14.517], [1.028, 10.152, 9.044], [0.436, 1.327, 11.064], [3.296, 7.754, 8.025], [2.926, 1.389, 6.899], [8.011, 1.134, 7.16], [0.557, 10.054, 12.996], [3.998, 1.203, 12.626], [10.473, 7.84, 5.863], [5.292, 7.533, 6.128], [9.605, 1.288, 7.132], [10.063, 10.273, 6.75], [5.372, 0.337, 9.849], [0.107, 3.94, 6.412], [7.954, 8.522, 6.273], [10.096, 2.412, 6.024], [6.243, 8.323, 11.575], [1.182, 5.791, 20.997], [1.008, 9.128, 20.977], [1.85, 4.039, 22.763], [8.57, 0.538, 24.145], [5.039, 2.403, 18.32], [4.568, 7.543, 22.569], [3.323, 0.54, 24.154], [5.984, 2.289, 23.044], [2.401, 6.136, 16.465], [10.365, 9.449, 19.326], [0.234, 2.274, 19.091], [9.821, 4.042, 22.558], [8.606, 8.988, 20.159], [9.82, 0.541, 22.562], [4.619, 2.293, 24.521], [1.357, 0.444, 19.253], [4.569, 0.544, 22.566], [0.737, 5.79, 23.044], [6.526, 3.721, 18.698], [7.839, 7.341, 16.767], [6.934, 2.287, 21.014], [9.818, 7.541, 22.559], [1.849, 7.542, 22.764], [3.552, 9.371, 20.611], [9.867, 2.292, 24.518], [7.427, 9.291, 24.568], [7.426, 5.786, 24.573], [4.979, 9.408, 19.051], [5.984, 9.29, 23.046], [3.464, 7.974, 18.556], [3.849, 2.511, 20.253], [2.176, 2.29, 24.58], [7.345, 7.451, 20.584], [7.579, 0.439, 20.461], [3.47, 5.811, 19.924], [2.178, 9.29, 24.579], [6.208, 9.31, 20.906], [3.322, 7.54, 24.156], [7.099, 0.54, 22.753], [4.569, 4.047, 22.569], [1.849, 0.54, 22.766], [9.292, 0.83, 19.475], [0.736, 2.29, 23.048], [1.328, 2.317, 20.963], [3.753, 5.928, 17.811], [3.845, 3.916, 17.831], [9.868, 9.286, 24.519], [8.573, 7.536, 24.145], [7.486, 4.126, 20.348], [7.426, 2.287, 24.567], [2.826, 0.758, 20.593], [2.369, 7.609, 20.357], [0.735, 9.289, 23.047], [10.386, 5.531, 19.218], [7.099, 4.04, 22.754], [8.646, 6.039, 20.097], [5.412, 6.392, 16.728], [0.729, 2.066, 17.25], [7.096, 7.538, 22.761], [3.322, 4.04, 24.155], [9.868, 5.787, 24.516], [8.572, 4.037, 24.143], [0.761, 7.453, 19.049], [0.09, 9.413, 17.349], [4.619, 5.791, 24.53], [6.334, 0.58, 18.963], [2.176, 5.79, 24.575], [2.616, 4.13, 20.646], [6.3, 5.72, 20.987], [9.304, 3.667, 19.537], [4.621, 9.292, 24.525], [5.982, 5.788, 23.052], [1.38, 4.088, 19.069], [3.831, 0.573, 18.622], [1.87, 3.63, 15.507], [7.462, 6.142, 13.886], [5.654, 9.078, 16.987], [1.973, 8.922, 14.955], [4.464, 3.999, 14.714], [7.709, 3.249, 12.175], [5.24, 1.546, 13.682], [2.071, 0.094, 16.93], [7.032, 3.095, 14.768], [1.981, 3.822, 11.428], [3.215, 10.33, 13.0], [4.033, 6.621, 14.12], [0.23, 7.442, 16.074], [9.884, 5.564, 17.348], [7.264, 10.147, 14.609], [7.958, 5.094, 15.916]]}, "structure_after_r2SCAN": {"cell_angstrom": [10.5, 10.5, 30.0], "elements": "Si Si O O Si O Si O Si Si O O O O O O Si O O Si O O Si O O O O O Si O O O O Si O O Si Si O O Si O Si Si O O Si Si O O O O O O Si O O O O O O O Si O O Si O Si Si O O Si O O O Hf Hf O Hf Hf O Hf Hf O O O O O O Hf O O O O O O O O O Hf Hf O O O Hf Hf O O O Hf O O O O Hf O Hf O O Hf Hf O Hf Hf Hf Hf O O O O O Hf O Hf O O O O O Hf O O O Hf O O Ba O O O O Ba O La O La O Ba La O Ba La", "tags": "101011110001111000100001101100000001100111100011101010011100011000010001112212221112122122111221222121121112122221211122121121211122221121211122111111111111111111", "positions_angstrom": [[0.127, 5.275, 13.087], [3.743, 7.962, 6.46], [6.149, 7.657, 18.693], [6.683, 7.696, 8.355], [8.641, 7.166, 13.008], [1.23, 7.759, 9.832], [10.095, 0.126, 11.912], [2.644, 5.58, 9.477], [7.82, 4.75, 7.513], [2.595, 2.684, 7.79], [5.491, 1.182, 6.627], [1.796, 0.903, 14.763], [6.105, 6.89, 10.727], [5.096, 1.983, 16.265], [8.809, 0.744, 12.591], [7.615, 5.301, 9.032], [2.109, 6.927, 8.77], [10.08, 1.79, 8.626], [7.93, 8.222, 11.98], [6.416, 6.373, 9.24], [4.412, 10.348, 8.589], [3.906, 3.559, 8.109], [4.159, 0.345, 7.052], [9.788, 9.526, 10.715], [6.202, 9.572, 10.445], [9.396, 4.462, 7.35], [2.983, 2.305, 12.748], [4.633, 1.024, 11.087], [6.806, 7.455, 6.744], [1.114, 6.364, 7.638], [6.284, 1.548, 9.123], [2.072, 2.208, 9.226], [2.573, 7.153, 5.608], [4.028, 4.717, 9.23], [5.128, 5.672, 8.577], [1.763, 5.387, 13.065], [0.101, 8.883, 9.503], [6.64, 1.864, 7.558], [7.368, 5.939, 6.488], [9.946, 6.52, 12.268], [1.96, 10.091, 13.843], [10.281, 3.905, 12.29], [6.048, 7.717, 17.031], [9.496, 8.738, 6.816], [3.752, 9.564, 6.16], [1.523, 3.654, 7.116], [5.443, 2.768, 14.856], [0.806, 1.167, 9.49], [4.291, 4.12, 10.666], [0.493, 5.216, 5.42], [5.53, 8.456, 12.862], [6.892, 3.44, 7.281], [10.135, 5.234, 14.637], [9.544, 8.254, 8.377], [1.056, 6.641, 6.046], [9.153, 8.018, 14.276], [1.056, 10.152, 8.995], [0.469, 1.312, 11.052], [3.296, 7.754, 8.025], [2.926, 1.389, 6.899], [8.011, 1.134, 7.16], [0.702, 9.919, 12.836], [4.073, 1.152, 12.628], [10.473, 7.84, 5.863], [5.292, 7.533, 6.128], [9.605, 1.288, 7.132], [10.063, 10.273, 6.75], [5.385, 0.332, 9.837], [0.107, 3.94, 6.412], [7.954, 8.522, 6.273], [10.096, 2.412, 6.024], [6.373, 8.322, 11.529], [0.947, 5.756, 20.85], [0.783, 9.098, 20.829], [1.623, 4.009, 22.608], [8.343, 0.507, 23.989], [4.866, 2.373, 18.225], [4.342, 7.513, 22.414], [3.096, 0.51, 23.999], [5.757, 2.259, 22.889], [2.276, 6.052, 16.354], [10.164, 9.42, 19.161], [0.024, 2.243, 18.914], [9.594, 4.012, 22.403], [8.412, 8.964, 20.016], [9.593, 0.51, 22.407], [4.392, 2.263, 24.365], [1.143, 0.409, 19.118], [4.342, 0.513, 22.411], [0.51, 5.76, 22.889], [6.297, 3.717, 18.619], [7.421, 7.636, 16.255], [6.761, 2.251, 20.874], [9.591, 7.511, 22.404], [1.622, 7.512, 22.609], [3.327, 9.338, 20.496], [9.64, 2.262, 24.363], [7.2, 9.261, 24.413], [7.2, 5.756, 24.418], [4.762, 9.38, 18.951], [5.757, 9.26, 22.891], [3.278, 7.898, 18.474], [3.627, 2.481, 20.153], [1.95, 2.26, 24.424], [7.149, 7.424, 20.432], [7.39, 0.402, 20.312], [3.256, 5.757, 19.824], [1.951, 9.26, 24.424], [6.002, 9.266, 20.762], [3.095, 7.51, 24.001], [6.872, 0.509, 22.598], [4.342, 4.017, 22.414], [1.622, 0.51, 22.611], [9.081, 0.798, 19.292], [0.509, 2.259, 22.893], [1.086, 2.292, 20.807], [3.593, 5.861, 17.724], [3.637, 3.858, 17.727], [9.642, 9.256, 24.364], [8.346, 7.506, 23.99], [7.302, 4.104, 20.229], [7.199, 2.257, 24.412], [2.601, 0.723, 20.473], [2.153, 7.568, 20.229], [0.509, 9.259, 22.892], [10.16, 5.514, 19.07], [6.872, 4.01, 22.599], [8.465, 6.006, 20.023], [5.204, 6.369, 16.609], [0.598, 2.018, 17.102], [6.869, 7.508, 22.605], [3.095, 4.01, 24.0], [9.641, 5.757, 24.36], [8.345, 4.007, 23.988], [0.583, 7.42, 18.9], [-0.066, 9.366, 17.192], [4.392, 5.76, 24.375], [6.14, 0.54, 18.835], [1.949, 5.76, 24.42], [2.374, 4.086, 20.495], [6.091, 5.71, 20.827], [9.087, 3.651, 19.33], [4.394, 9.262, 24.37], [5.755, 5.757, 22.896], [1.149, 4.073, 18.899], [3.636, 0.555, 18.535], [1.913, 3.522, 15.387], [7.635, 5.946, 13.429], [5.207, 9.091, 16.876], [2.038, 8.811, 14.848], [4.506, 4.035, 14.602], [7.786, 3.175, 12.254], [5.329, 1.552, 13.632], [1.933, 0.039, 16.834], [7.032, 3.152, 14.791], [2.044, 3.704, 11.419], [3.354, 10.236, 12.989], [3.954, 6.665, 14.012], [0.266, 7.375, 15.934], [9.548, 5.736, 17.238], [7.27, 9.868, 14.54], [7.839, 5.273, 15.644]]}, "run_times": ["melt and quench of 2 cells with the learned potential PET-MAD, 64 runs (162 atoms): 1,986 to 5,332 s each on 4 vCPUs (AMD EPYC, Intel Xeon).", "r²SCAN relaxation, 128 runs (162 atoms): 138 to 1,000 s each on 16 vCPUs (AMD EPYC, Intel Xeon).", "HSE06 single point, 4 runs (162 atoms): 457 to 751 s each on 16 vCPUs (AMD EPYC)."]}